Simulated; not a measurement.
{"property": "formation energy and charge levels of a defect in a 2D semiconductor or insulator", "host": "monolayer HfSe₂ (1T)", "formula": "HfSe2", "defect": "F on a site of Se", "symbol": "F_Se", "series": ["Atoms on a site of Se, in monolayer HfSe₂, with what is put in changing", "Monolayers with F on the site of an anion, with the host changing"], "method": "Plane-wave PAW DFT in our DFT code, on a free-standing monolayer that repeats only in its plane, with no symmetry and no vibrations. r²SCAN+rVV10 made 58 rough relaxations in a cell of 36 sites at one k-point, from different sites, remade bonds, random moves and net spins, and from the lowest neutral shapes among 120 relaxations in the learned potential PET-MAD and in another. r²SCAN+rVV10 relaxed the lowest few at each charge in the main cell of 108 sites at Γ, and HSE06, which has no dispersion here, relaxed the lowest few of those, and each charge's shape at the next. r²SCAN+rVV10 also tried HSE06's lowest. rev-vdW-DF2 relaxed only r²SCAN+rVV10's lowest, or failing that HSE06's. Each of these three functionals has its own lattice, which is held. Forces were brought under 0.025 eV/Å. The charges from −2 to +2 were tried. The screened hybrid is a single point on HSE06's structure. It is r²SCAN with a share of exact exchange that follows the sheet's calculated screening, from 8% at short range to 100% at long range. Spin–orbit coupling is only in the values that name it, which are single points with any moment along the normal. Each listed charge's lowest state in the main cell was tested by our DFT code's search for lower electronic states. A charged cell is corrected to a lone defect by our own form of the dielectric-slab correction (after Komsa and others, Phys. Rev. X 4, 031044), with r²SCAN+rVV10's static polarisabilities and the far atoms' potentials.", "lab_check_and_known_error": "This kind missed its lab check for levels, sites and ionisation energies, and passed it for the type of doping. The levels were measured by tunnelling in Mo and W dichalcogenides on substrates, while these sheets are free, and are themselves uncertain by 0.1 to 0.35 eV. With spin–orbit shifts added, HSE06's one-electron levels missed 21 measured depths by 0.30 eV on average (14% of the gap, against a mark of 10%), mostly by being shallower, and ordered 87% of clearly different pairs rightly. Its charge transition levels missed 12 by 0.29 eV (15%), the screened hybrid's by 0.27 (14%), and both ordered only 55% rightly. HSE06 had the measured type of doping in 24 of 26 cases, and the site, shape or spin in 10 of 14, some of them measured on thicker crystals, and two hosts' ionisation energies missed by 3% on average. Before doubtful measurements were set aside those were 25 of 29, 10 of 15 and, for three hosts, 6%. No formation energy was checked against a measurement. In r²SCAN+rVV10, and mostly in Mo and W dichalcogenides, a cell about twice as large moved formation energies and levels by 0.02 eV on average (under 1% of the mean energy or gap), though a shallow carrier's can move by 0.2. In that functional VASP repeated 49 formation energies to 0.02 eV on average (0.7% of their mean size), and 99 levels to under 0.01 eV (0.3% of the gap). In 59 cases from across this kind, a search with three times the starts found an HSE06 state that was over 0.1 eV lower (4% of a typical gap) at 10 of 195 charges, by up to 0.85 eV, though at none in a Mo or W dichalcogenide.", "definitions": "A defect counts as named while its guests stay near their sites and no other atom leaves its own by most of a bond. Other defects of the same atoms, such as swaps, weren't searched in full. Charge transition levels are thermodynamic, between the lowest shapes and spins found at each charge, and include the weakly screened energy of charging a sheet in vacuum. Of the band gaps, only the screened hybrid's and G₀W₀'s have that energy too, so a level just beyond another method's edge (a negative depth) can be inside a free sheet's gap. The screened hybrid's depths can be a few tenths of an eV too large, as its gap is mostly wider than G₀W₀'s and lacks spin–orbit coupling. A substrate or a dielectric would narrow the gap, and make donors and acceptors shallower. A carrier spreads over the cell if its mean weight on the outer half of the atoms is over 60% of that on all. A charge that is only such a carrier isn't counted, and a method that doesn't hold a charge has no value for its levels. A defect that is positive at mid-gap acts as a donor, and one that is negative as an acceptor, while a neutral one may still be a deep trap. There two charges are given where a level lies within 0.1 eV, and a neutral defect's spread carrier counts as given up. The screening length is 2π times the in-plane polarisability. One-electron levels are Kohn–Sham eigenvalues above that method's valence band, aligned by the far atoms with no charge correction. They're among the ten bands on either side of the last filled one, less those that spread over the cell. Without spin or spin–orbit coupling each holds two electrons. HSE06's solid reservoirs have r²SCAN+rVV10's cells, which are scaled to its own minimum unless they hold layers, chains or molecules. In a limit that is rich in one of the host's elements, the monolayer sets the other's, and no further compound is considered. A method in which the monolayer is unstable against its elements has no such limits. Heights count from the bent sheet, and nearest atoms are in Å from the defect's middle, with z along the normal. Moments are Hirshfeld's. A small v is a vacancy.", "notes": ["F_Se(+1) is counted, in r²SCAN+rVV10 and the runs that start from it, with another shape. There: One F lies 0.90 Å inwards from a site of Se, with 3 Hf at 2.34 Å. The sheet bends by 0.2 Å across the cell.", "F_Se(0) is counted, in r²SCAN+rVV10 and the runs that start from it, with another shape. There: One F lies 0.89 Å inwards from a site of Se, with 3 Hf at 2.33 (×2) and 2.36 Å. The sheet bends by 0.2 Å across the cell.", "At the charge +2, r²SCAN+rVV10 didn't hold a further hole at the defect.", "At the charge -1, r²SCAN+rVV10 didn't hold a further electron at the defect.", "At the charge -2, r²SCAN+rVV10 didn't hold a further electron at the defect."], "host_values": {"lattice_constants_Å": {"HSE06": [3.771], "r²SCAN+rVV10": [3.755], "rev-vdW-DF2": [3.75]}, "bonds_in_HSE06_Å": {"Hf–Se": [2.68]}, "band_gap_eV": {"HSE06": 1.36, "screened hybrid": 2.06, "r²SCAN+rVV10": 0.95, "rev-vdW-DF2": 0.57, "r²SCAN+rVV10 with spin–orbit coupling": 0.78, "G₀W₀ from r²SCAN, on HSE06's structure": 2.03}, "valence_band_from_the_vacuum_eV": {"HSE06": -6.14, "screened hybrid": -6.49, "r²SCAN+rVV10": -5.9, "rev-vdW-DF2": -5.69, "r²SCAN+rVV10 with spin–orbit coupling": -5.71}, "static_screening_length_in_r²SCAN+rVV10_Å": 133.8, "formation_energy_eV_per_formula_unit": {"HSE06": -4.65, "r²SCAN+rVV10": -4.4, "rev-vdW-DF2": -3.82}}, "formation_energy_when_neutral_eV": {"caution": "Some of these results are doubtful; see the notes after them.", "from F₂ gas and solid Se (P3_121)": {"HSE06": -1.9, "r²SCAN+rVV10": -2.25, "rev-vdW-DF2": -2.43}, "on the two limits": "They are lower bounds, since a guest's own compounds with the host's elements may form first, which can raise them by several eV.", "Hf-rich, with F from F₂ gas": {"HSE06": -4.22, "r²SCAN+rVV10": -4.46, "rev-vdW-DF2": -4.34}, "Se-rich, with F from F₂ gas": {"HSE06": -1.9, "r²SCAN+rVV10": -2.25, "rev-vdW-DF2": -2.43}, "notes_on_the_results": {"caution": ["A carrier spreads over the cell, so this value depends on the cell's size. In r²SCAN+rVV10 it moves by +0.13 eV from Γ to the zone's boundary. At the charge 0, r²SCAN+rVV10 has another shape or spin than HSE06, and rev-vdW-DF2 starts from that."]}}, "charge_with_the_Fermi_level_at_mid_gap": {"HSE06": "+1", "screened hybrid": "+1", "r²SCAN+rVV10": "+1", "rev-vdW-DF2": "+1"}, "charges_stable_within_the_gap": {"HSE06": [1, 0], "screened hybrid": [1, 0]}, "charge_transition_levels": [{"transition": "(+1/0)", "caution": "Some of these results are doubtful; see the notes after them.", "from_the_vacuum_eV": {"HSE06": -4.98, "screened hybrid": -4.98, "r²SCAN+rVV10": -5.11, "rev-vdW-DF2": -5.29, "r²SCAN+rVV10 with spin–orbit coupling": -5.1}, "above_the_valence_band_eV": {"HSE06": 1.16, "screened hybrid": 1.52, "r²SCAN+rVV10": 0.78, "rev-vdW-DF2": 0.41, "r²SCAN+rVV10 with spin–orbit coupling": 0.62}, "below_the_conduction_band_eV": {"HSE06": 0.2, "screened hybrid": 0.54, "r²SCAN+rVV10": 0.17, "rev-vdW-DF2": 0.16, "r²SCAN+rVV10 with spin–orbit coupling": 0.17}, "notes_on_the_results": {"caution": ["A carrier spreads over the cell, so this is a shallow, band-like level whose depth is mostly set by the cell's size, above all in the screened hybrid. In r²SCAN+rVV10 it moves by +0.05 eV from Γ to the zone's boundary. At the charge +1, r²SCAN+rVV10 has another shape or spin than HSE06, and rev-vdW-DF2 starts from that. At the charge 0, r²SCAN+rVV10 has another shape or spin than HSE06, and rev-vdW-DF2 starts from that."]}}], "agreement_of_the_methods": "HSE06, r²SCAN+rVV10 and rev-vdW-DF2 agree on the sign of the formation energy from the elements, and span 0.53 eV, or 22% of the largest. HSE06, screened hybrid, r²SCAN+rVV10 and rev-vdW-DF2 agree on its charge at mid-gap. From the vacuum, the 4 functionals' (+1/0) levels span 0.31 eV, or 23% of HSE06's gap.", "states": [{"charge": 1, "method": "HSE06", "net_spin_μB": 0, "structure": "One F lies 0.76 Å inwards and 0.37 Å sideways from a site of Se, with 2 Hf at 2.18 Å. From it, that site's other neighbours are 1 Hf at 3.01 Å. The sheet bends by 0.2 Å across the cell.", "Bader_charges_e": ["F -0.83"], "one_electron_levels_in_the_gap_eV": {"HSE06": [], "r²SCAN+rVV10 with spin–orbit coupling": []}, "charge_correction_eV": 0.43, "nearest_atoms": ["F 0.00 0.00 0.66", "Hf 0.25 -2.00 -0.17", "Hf -1.61 1.21 -0.17", "Hf 2.43 1.40 -0.42", "Se -1.66 -0.96 -1.76", "Se 0.31 2.33 -1.70", "Se 2.17 -0.90 -1.70", "Se -1.56 -3.02 1.46", "Se -3.39 0.16 1.46", "Se -1.51 3.33 1.44", "Se 2.13 -2.97 1.44", "Se 2.21 3.33 1.37", "Se 3.99 0.25 1.37", "Hf -3.49 -2.02 -0.13"], "next_states_found": [{"higher_by_eV": {"HSE06": 0.02}, "net_spin_μB": 0, "structure": "One F lies 0.90 Å inwards from a site of Se, with 3 Hf at 2.34 and 2.36 (×2) Å. The sheet bends by 0.2 Å across the cell."}]}, {"charge": 0, "method": "HSE06", "net_spin_μB": 1, "structure": "One F lies 0.76 Å inwards and 0.38 Å sideways from a site of Se, with 2 Hf at 2.18 Å. From it, that site's other neighbours are 1 Hf at 3.03 Å. The sheet bends by 0.1 Å across the cell.", "Bader_charges_e": ["F -0.83"], "electrons_spread_over_the_cell": 1, "one_electron_levels_in_the_gap_eV": {"HSE06": [], "r²SCAN+rVV10 with spin–orbit coupling": []}, "nearest_atoms": ["F 0.00 0.00 0.66", "Hf 0.26 -2.00 -0.18", "Hf -1.60 1.22 -0.18", "Hf 2.45 1.42 -0.41", "Se -1.65 -0.95 -1.77", "Se 2.19 -0.89 -1.70", "Se 0.33 2.34 -1.70", "Se -3.39 0.16 1.45", "Se -1.55 -3.02 1.45", "Se -1.50 3.33 1.43", "Se 2.14 -2.97 1.44", "Se 4.01 0.26 1.38", "Se 2.23 3.34 1.37", "Hf -3.48 -2.01 -0.14"], "next_states_found": [{"higher_by_eV": {"HSE06": 0.02}, "net_spin_μB": 1, "structure": "One F lies 0.89 Å inwards from a site of Se, with 3 Hf at 2.33 and 2.37 (×2) Å. The sheet bends by 0.2 Å across the cell."}]}], "lowest_neutral_shapes_of_the_search": [{"method": "r²SCAN+rVV10, roughly, in the small cell", "above_the_lowest_eV": 0.0, "net_spin_μB": 1, "structure": "One F lies 0.77 Å inwards and 0.30 Å sideways from a site of Se, with 2 Hf at 2.18 and 2.21 Å. From it, that site's other neighbours are 1 Hf at 2.87 Å."}, {"method": "r²SCAN+rVV10, roughly, in the small cell", "above_the_lowest_eV": 0.01, "net_spin_μB": 1, "structure": "One F lies 0.84 Å inwards and 0.10 Å sideways from a site of Se, with 3 Hf at 2.25, 2.30 and 2.53 Å."}], "run_times": ["r²SCAN+rVV10 single point in our DFT code (36 atoms): 17 s on 4 vCPUs (AMD EPYC).", "r²SCAN+rVV10 rough relaxations of the search, up to eight in turn, in our DFT code, 13 runs (36 atoms): 137 to 1,810 s each on 4 vCPUs (AMD EPYC, Intel Xeon).", "relaxations with a learned potential, and not DFT (36 atoms): 9 s on one shared H100.", "relaxations with the learned potential PET-MAD, and not DFT (36 atoms): 64 s on 16 vCPUs (AMD EPYC).", "r²SCAN+rVV10 single point in our DFT code, 4 runs (108 atoms): 94 to 249 s each on 16 vCPUs (AMD EPYC, Intel Xeon).", "r²SCAN+rVV10 relaxation in our DFT code, 6 runs (108 atoms): 238 to 852 s each on 16 vCPUs (AMD EPYC, Intel Xeon).", "r²SCAN+rVV10 relaxation in our DFT code, in which at least one calculation stopped for want of memory, 3 runs (108 atoms): 455 to 735 s each on 16 vCPUs (AMD EPYC, Intel Xeon).", "r²SCAN+rVV10 relaxation in our DFT code, 3 runs (108 atoms): 164 to 693 s each on 60 vCPUs (AMD EPYC).", "HSE06 single point in our DFT code (108 atoms): 19 s on one H100.", "HSE06 relaxation in our DFT code, 3 runs (108 atoms): 383 to 974 s each on 16 vCPUs (AMD EPYC, Intel Xeon).", "HSE06 relaxation in our DFT code, 3 runs (108 atoms): 18 to 42 s each on one H200.", "HSE06 search for a lower electronic state in our DFT code, 2 runs (108 atoms): 77 s each on one H200.", "HSE06 search for a lower electronic state in our DFT code, in which at least one calculation stopped for want of memory, 2 runs (108 atoms): 1,068 to 3,731 s each on 16 vCPUs (Intel Xeon).", "HSE06 search for a lower electronic state in our DFT code, 2 runs (108 atoms): 2,341 to 3,598 s each on 60 vCPUs (AMD EPYC, Intel Xeon).", "r²SCAN+rVV10 search for a lower electronic state in our DFT code, 3 runs (108 atoms): 450 to 759 s each on 16 vCPUs (AMD EPYC, Intel Xeon).", "screened hybrid single point in our DFT code (108 atoms): 45 s on one H200.", "screened hybrid single point with a search for a lower electronic state in our DFT code, 2 runs (108 atoms): 72 to 238 s each on one H200.", "rev-vdW-DF2 single point in our DFT code (108 atoms): 130 s on 16 vCPUs (AMD EPYC).", "rev-vdW-DF2 relaxation with a search for a lower electronic state in our DFT code, 2 runs (108 atoms): 131 to 670 s each on 16 vCPUs (Intel Xeon).", "r²SCAN+rVV10 spin–orbit single point in our DFT code (108 atoms): 25 s on one H200.", "r²SCAN+rVV10 spin–orbit single point with a search for a lower electronic state in our DFT code, 2 runs (108 atoms): 28 to 62 s each on one H200."]}